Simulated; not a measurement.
{"formula": "Zr5SiSb3", "space_group": "P6_3/mcm", "property": "electric field gradients and quadrupole couplings", "method": {"name": "r²SCAN", "program": "dft", "known_error": "In our tests on 74 crystals, 83 quadrupole couplings of various elements lay typically 10% from the measured ones, and within 25% four times in five, though small ones can be far off."}, "notes": ["The gradients are for atoms at rest. Vzz is the tensor's principal value of largest size. A coupling is the size of eQVzz/h, for the isotope's tabulated quadrupole moment Q (Stone, IAEA, INDC(NDS)-0833, 2021). A site's number counts its element's sites in the structure's order.", "Spin–orbit coupling is left out, which can move the gradients at and beside Sb. In our tests it moved some heavy elements' by next to nothing, and Bi's in Bi₂Se₃ by over half."], "caution": "Some of these results are doubtful; see the notes after them.", "structure": {"cell": {"a": 8.642, "c": 5.837}, "sites": [["Zr", "4d", "1/3", "2/3", 0], ["Zr", "6g", 0.26, 0, 0.25], ["Si", "2b", 0, 0, 0], ["Sb", "6g", 0.6047, 0, 0.25]], "relaxed_in": "r²SCAN", "starting_structure": "a calculated one from the Materials Project"}, "values": {"sites": {"Zr1": {"Vzz_1e21_V_per_m2": -2.05, "asymmetry": 0.0, "isotope": "91Zr", "quadrupole_coupling_size_MHz": 8.72, "highest_NQR_line_MHz": 2.62}, "Zr2": {"Vzz_1e21_V_per_m2": -3.68, "asymmetry": 0.24, "isotope": "91Zr", "quadrupole_coupling_size_MHz": 15.7, "highest_NQR_line_MHz": 4.64}, "Si": {"Vzz_1e21_V_per_m2": 4.04, "asymmetry": 0.0}, "Sb": {"Vzz_1e21_V_per_m2": 7.7, "asymmetry": 1.0, "isotope": "121Sb", "quadrupole_coupling_size_MHz": 101, "highest_NQR_line_MHz": 26.8}}}, "ground_state": {"method": "r²SCAN", "program": "dft", "energy_above_hull_meV_per_atom": 0, "magnetic_order": "none"}, "notes_on_the_results": {"notes": ["By Löwdin's projections, Sb's p orbital along the axis of Vzz holds 1.18 electrons, and the two across it 1.22 each on average. These counts move charge from anions to cations, so they compare only between sites with like neighbours, and to about 0.03 electron. In our tests an imbalance of under 0.2 electron followed the gradient poorly.", "At Zr1, Zr2 and Si, a coarser mesh of k-points may change the gradient by up to a quarter, or by 0.04 × 10²¹ V/m² where it is small.", "Where the asymmetry is near 1, Vzz's sign and axis say little."]}, "run_times": {"this_property": ["r²SCAN single point with electric field gradients, 2 runs (18 atoms): 12 s (324 k-points) and 16 s (704 k-points) on 16 vCPUs (AMD EPYC).", "r²SCAN single point (18 atoms, 324 k-points): 16 s on 16 vCPUs (AMD EPYC).", "Together these used 12 vCPU-minutes."]}}